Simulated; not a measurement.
{"formula": "EuCd2I6", "space_group": "R-3m", "property": "magnetocrystalline anisotropy and orbital moments", "method": {"name": "r²SCAN with spin–orbit coupling, by second variation with a local stand-in for r²SCAN's exchange–correlation kernel in the spins' response", "program": "dft", "known_error": "On insulators of Gd and Eu in our tests, the results that passed our checks missed the measured anisotropy by up to 0.4 meV for each such atom."}, "notes": ["These values belong to the calculated collinear order, which may well not be the real one, and another order would have others.", "The finest k-mesh has 392 points, with 187 empty bands and a smearing of 0.05 eV.", "An element's sites are numbered as they come in the structure.", "The remaining notes are on the crystal's structure and ground state.", "r²SCAN can make the volume of a compound of divalent Eu 5% too small.", "r²SCAN puts europium's filled 4f states too high, so the real gap may be much wider than r²SCAN's.", "The ground state's two gaps alone don't show whether spin–orbit coupling has inverted the bands.", "With spin–orbit coupling a gap in r²SCAN+rVV10 is usually too narrow, unless the bands are inverted, so it needn't be nearer the real one than the gap without.", "r²SCAN+rVV10 can choose the wrong magnetic order, or give one to a crystal that really has none."], "caution": "Some of these results are doubtful; see the notes after them.", "structure": {"cell": {"a": 4.347, "c": 62.801}, "sites": [["Eu", "3a", 0, 0, 0], ["Cd", "6c", 0, 0, 0.4461], ["I", "6c", 0, 0, 0.0861], ["I", "6c", 0, 0, 0.1939], ["I", "6c", 0, 0, 0.302]], "relaxed_in": "r²SCAN+rVV10", "starting_structure": "a calculated one, made by putting other elements into a structure from the Materials Project or the Crystallography Open Database and relaxing it with the learned potential PET-OMat"}, "values": {"anisotropy_constant_MJ_per_m3": null}, "ground_state": {"method": "r²SCAN+rVV10", "program": "dft", "energy_above_hull_meV_per_atom": 20, "magnetic_order": "ferromagnetic", "kind_of_order_is_decided_in_this_method": false}, "notes_on_the_results": {"notes": ["None of the figures below is given as a value, since it is an oxide, a chalcogenide or a halide of Eu with under 0.5 eV of gap in r²SCAN, which is often false, as semilocal functionals put Eu's filled f levels too high, and then spoils the anisotropy.", "Spin–orbit coupling is added to the collinear state by second variation. In r²SCAN the spin moments within atomic spheres are Eu 6.91, I3 −0.04 μB. The net spin moment gives μ₀M = 0.24 T. Without spin–orbit coupling, and on a rough k-mesh, the gap is about 0.4 eV.", "The spins come out lying in the plane at right angles to c. Along c they cost 0.185 meV per magnetic atom more, so K = −0.087 MJ/m³.", "Orbital moments within atomic spheres, in second variation, with the spins along c and then along a, and positive where parallel to the atom's spin: Eu −0.027 and −0.027; I3 0.002 and 0.003 μB.", "Nor is the anisotropy settled, since with spin–orbit coupling the moments end in another state.", "The remaining notes are on the crystal's structure and ground state.", "The magnetic order is undecided, since the lowest states are too close to rank with confidence."]}, "run_times": {"this_property": ["r²SCAN single point with force-theorem magnetic anisotropy (9 atoms, 49 k-points, spin-polarised): 2.7 min on 4 vCPUs (Intel Xeon).", "r²SCAN single point with force-theorem magnetic anisotropy (9 atoms, 49 k-points, 392-point k-mesh for the non-self-consistent bands, spin-polarised): 81 s on 16 vCPUs (Intel Xeon).", "pymatgen, Ewald sums of magnetic dipoles: 1 s on 4 vCPUs (AMD EPYC).", "r²SCAN+SOC single point (9 atoms, 392 k-points): 19 min on 16 vCPUs (Intel Xeon).", "Together these used 5.5 vCPU-hours."]}}